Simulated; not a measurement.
{"formula": "KAc2CuO5", "space_group": "P4/mbm", "property": "relaxed structure and formation energy", "method": {"name": "r²SCAN", "program": "dft", "known_error": "On oxides and halides in our tests, it missed measured formation enthalpies by 0.07 eV per atom and volumes by 1% on average."}, "notes": ["A learned potential took the relaxation's first steps, and DFT finished it. No distortion of lower symmetry was looked for, except any that an order of spins or orbitals brings, so the crystal may be unstable against one.", "The values with spin–orbit coupling rest on a further run, with no atom moved. All the others leave it out.", "The hull is built from a list of measured and predicted phases of these elements, in the same method. Most of those were relaxed by a learned potential and then loosely by DFT, which in a few left the potential's cell as it was.", "In our tests the cohesive energies of 22 transition metals missed by 0.4 eV per atom on average, and a compound carries its elements' errors in proportion.", "A label such as O1 counts that element's sites, in the structure's order.", "The formation energy is relative to bcc K, fcc Cu, fcc Ac and O₂ molecules.", "Our list of phases has no other structure of this formula, so none was compared.", "Actinium has no stable isotope, so this crystal is radioactive.", "In our tests on oxides and fluorides of Cu or Ag that is beyond divalent, the gap in r²SCAN was typically 45 to 65% narrower than HSE06's, which may itself be too wide."], "values": {"formation_energy_eV_per_atom": -2.508, "energy_above_hull_meV_per_atom": 7, "cohesive_energy_eV_per_atom": 5.4, "band_gap_eV": 1.47, "gap_is_direct": false, "least_direct_gap_eV": 1.54, "density_g_per_cm3": 7.26, "volume_Å3_per_atom": 16.19, "magnetic_order": "none", "formation_energy_with_spin_orbit_eV_per_atom": -2.508, "band_gap_with_spin_orbit_eV": 1.4, "least_direct_gap_with_spin_orbit_eV": 1.46, "dimensions_of_bonding": 3, "is_polar": false, "nearest_neighbours_Å": {"Cu–O": 1.83, "Ac–O": 2.48, "K–O": 2.86}, "neighbours": {"K": "10 O (2 at 2.86 and 8 at 3.12 Å)", "Cu": "4 O at 1.83 Å [CuO₄ square]", "Ac": "8 O (2 at 2.48, 2 at 2.61 and 4 at 2.71 Å)", "O1": "4 Ac at 2.61 Å and 2 K at 2.86 Å", "O2": "1 Cu at 1.83 Å, 3 Ac (1 at 2.48 and 2 at 2.71 Å) and 2 K at 3.12 Å"}, "shortest_distances_of_other_pairs_Å": {"Cu–Ac": 3.4, "K–Cu": 3.57, "Ac–Ac": 3.67, "K–Ac": 3.88}, "lowest_mixture_of_other_formulas": [{"formula": "Ac2O3", "space_group": "P-3m1", "share_of_atoms": 0.556, "formation_energy_eV_per_atom": -3.6, "structure_is_from": "the Materials Project"}, {"formula": "KCuO2", "space_group": "Cmcm", "share_of_atoms": 0.444, "formation_energy_eV_per_atom": -1.161, "structure_is_from": "the Materials Project"}], "energy_above_that_mixture_meV_per_atom": 7}, "structure": {"cell": {"a": 7.135, "c": 5.725}, "sites": [["K", "2a", 0, 0, 0], ["Cu", "2d", 0, 0.5, 0], ["Ac", "4h", 0.182, 0.682, 0.5], ["O", "2b", 0, 0, 0.5], ["O", "8k", 0.3748, 0.8748, 0.2318]], "relaxed_in": "r²SCAN", "before_relaxation": {"source": "a calculated one from the Alexandria database", "space_group": "P4/mbm", "cell": {"a": 7.163, "c": 5.784}, "sites": [["K", "2a", 0, 0, 0], ["Cu", "2d", 0, 0.5, 0], ["Ac", "4h", 0.182, 0.682, 0.5], ["O", "2b", 0, 0, 0.5], ["O", "8k", 0.3741, 0.8741, 0.2345]]}}, "notes_on_the_results": {"notes": ["Through its 4 O, Cu shares edges with 4 Ac, and corners with 4 Ac. Through its 8 O, Ac shares faces with 5 Ac, edges with 2 Cu, and corners with 2 Cu and 2 Ac. That count leaves out K.", "No moments survive from a start with parallel spins.", "The band gap is indirect, from Z to a point near k = (0.43, 0, 0.24). The least direct gap lies at a point near k = (0, 0, 0.3). Here k is in the reciprocal axes of the conventional cell."]}, "run_times": {"relaxation_and_ground_state": ["The learned potential PET-MAD, first guess at the structure, which DFT may not use (18 atoms): 10 s on 4 vCPUs (AMD EPYC).", "r²SCAN single point, 3 runs (18 atoms): from 31 s (24 k-points) to 92 s (36 k-points, spin-polarised) on 4 vCPUs (Intel Xeon), summing to 3.2 min.", "r²SCAN relaxation (18 atoms, 36 k-points, 7 steps): 1.9 min on 4 vCPUs (Intel Xeon).", "r²SCAN single point with band energies, 6 runs (18 atoms, 36 k-points): from 29 s (bands at 16 k-points) to 68 s (bands at 39 k-points) on 4 vCPUs (Intel Xeon), summing to 4.3 min.", "r²SCAN+SOC single point with band energies (18 atoms, 24 k-points, bands at 12 k-points): 92 s on 16 vCPUs (Intel Xeon).", "Together these used 63 vCPU-minutes."]}}